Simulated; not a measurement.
{"formula": "Sr3As4", "space_group": "Fdd2", "property": "large polarons", "method": {"name": "r²SCAN+rVV10, by Fröhlich's model and Feynman's solution of it, from the band masses, the Born charges and the vibrations at Γ, with the response to a field in r²SCAN", "program": "dft", "known_error": "In our tests on six simple semiconductors and halides, the electrons' coupling lay within 20% of the value that follows from measurements in five (listed by Devreese, arXiv:cond-mat/0004497) and was half of it in CuCl (whose measured phonon we took from memory), and holes, edges of d or f bands and compounds of Pb, Bi or Po weren't tested."}, "notes": ["Spin–orbit coupling is left out. Where an edge is made of the levels of As, other than s levels, it can change that carrier's mass severalfold, and the other values change with the mass.", "Masses are in electron masses, at the polar phonons' energy from each band edge, and α is the Fröhlich coupling. The model leaves out short-range forces, which can trap a carrier whatever its α.", "Here k is in the reciprocal vectors of the cell that is given."], "caution": "Some of these results are doubtful; see the notes after them.", "values": {"electron_frohlich_coupling": 0.656, "electron_polaron_binding_meV": 13, "electron_polaron_mass_m_e": 0.46, "hole_frohlich_coupling": 1.09, "hole_polaron_binding_meV": 22, "hole_polaron_mass_m_e": 1.3, "mean_longitudinal_polar_phonon_meV": 20}, "structure": {"cell": {"a": 14.845, "b": 17.854, "c": 5.975}, "sites": [["Sr", "8a", 0, 0, 0], ["Sr", "16b", 0.002, 0.1672, 0.4745], ["As", "16b", 0.0859, 0.3299, 0.4811], ["As", "16b", 0.0859, 0.4978, 0.001]], "relaxed_in": "r²SCAN+rVV10", "starting_structure": "a measured one from the Crystallography Open Database"}, "ground_state": {"method": "r²SCAN+rVV10", "program": "dft", "energy_above_hull_meV_per_atom": 0, "magnetic_order": "none"}, "notes_on_the_results": {"notes": ["ε∞ is 9.70 and ε₀ is 15.6, and 1/ε∞ − 1/ε₀, as a mean over directions, is 0.0393. The longitudinal polar modes that screen most lie between 13 and 29 meV.", "Electrons, at Γ: the conductivity mass is 0.40, and α uses ⟨√m⟩² = 0.41. Summed over the polar modes, α is 0.66, and with a mean phonon of 20 meV the length √(ħ/2mω) is 21.7 Å. The polaron is bound by 13.2 meV, and its mass is 0.46.", "Holes, at a point near k = (0, 0, 0.44): the conductivity mass is 1.0, and α uses ⟨√m⟩² = 1.1. Summed over the polar modes, α is 1.09, and with a mean phonon of 20 meV the length √(ħ/2mω) is 13.2 Å. The polaron is bound by 22.3 meV, and its mass is 1.3. By direction and band, the masses run from about 0.63 to 2.0 or more, so one mass stands for them only roughly.", "With so narrow a calculated gap, ε∞ and a light band's mass can be far off, and the polarons' values with them.", "The remaining notes are on the crystal's structure and ground state.", "At its size, the gap in r²SCAN+rVV10 is typically 20 to 40% too narrow, by our tests, and can be under half the real one."]}, "run_times": {"this_property": ["r²SCAN+rVV10 finite-difference Γ-point phonons with their ground state (14 atoms, 81 k-points): 3.5 min on 16 vCPUs (AMD EPYC).", "r²SCAN DFPT permittivity and Born charges with their ground state (14 atoms, 81 k-points, further k-points of its own for the field's response): 1.8 min on 16 vCPUs (AMD EPYC).", "r²SCAN+rVV10 single point with band energies, 2 runs (14 atoms, 81 k-points): 21 s (bands at 56 k-points) and 33 s (bands at 106 k-points) on 16 vCPUs (AMD EPYC).", "r²SCAN+rVV10 single point with band energies, 2 runs (14 atoms, 81 k-points): 34 s (bands at 1 k-point) and 36 s (bands at 7 k-points) on 4 vCPUs (AMD EPYC).", "Together these used 1.7 vCPU-hours."]}}